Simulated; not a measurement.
{"formula": "Gd6AmO12", "space_group": "R-3", "property": "Mössbauer parameters", "of": {"nucleus": "155Gd"}, "method": {"name": "r²SCAN", "program": "dft", "known_error": "In our tests its isomer shifts missed 17 measured ones by 0.02 mm/s on average, of a range of 0.7."}, "notes": ["The parameters are for atoms at rest. Velocities are for the γ ray of 86.5 keV. The coupling is eQVzz, for the ground level's tabulated quadrupole moment Q of +1270 mb (Stone, IAEA, INDC(NDS)-0833, 2021).", "The isomer shift is against a source in SmPd₃, from the density at the nucleus by a straight line that is fitted to the measured shifts of 17 sites. Thirteen of those sites are in closely related silicides, and none is in an oxide. In our tests on three metals, Vzz was 0.4 to 1.6 times the measured one.", "Spin–orbit coupling is left out, which can move the gradients at and beside Gd and Am. In our tests it moved some heavy elements' by next to nothing, and Bi's in Bi₂Se₃ by over half.", "The gradients are those of the magnetic state, whose order, uneven filling of the orbitals or slight distortion can give a site a gradient or an asymmetry that the structure's symmetry forbids.", "The remaining notes are on the crystal's structure and ground state.", "Nearly all the compounds of Am from which the hull is built are copies of like elements' compounds, so a missing competing phase is likelier than usual.", "A partly filled 5f shell has several states in r²SCAN, and a calculation can end in one that is up to 0.1 eV per atom above the lowest, with another gap and another ranking of the magnetic orders. In our tests against measurement, r²SCAN bound trivalent americium too weakly, by about 0.8 eV for each Am atom, and tetravalent by 0.4. So it can make americium divalent where it really isn't.", "r²SCAN puts the filled 5f levels of americium too high and the empty ones too low, so the real gap may be much wider than r²SCAN's, as it was by 1.5 to 2 eV in our tests of three dioxides.", "r²SCAN can choose the wrong magnetic order, or give one to a crystal that really has none."], "caution": "The crystal's structure or ground state is in some doubt; see the notes after the results.", "structure": {"cell": {"a": 10.026, "c": 9.537}, "sites": [["Gd", "18f", 0.0414, 0.2536, 0.6431], ["Am", "3a", 0, 0, 0], ["O", "18f", 0.0331, 0.2229, 0.4004], ["O", "18f", 0.0409, 0.1958, 0.889]], "relaxed_in": "r²SCAN", "starting_structure": "a guess, made by putting other elements into another crystal's structure, with its cell estimated from like compounds, by learned potentials and a fit to DFT's volumes"}, "values": {"sites": {"Gd": {"isomer_shift_mm_per_s": 0.53, "quadrupole_coupling_mm_per_s": -9.35, "Vzz_1e21_V_per_m2": -21.2, "asymmetry": 0.41, "Vzz_axis": "towards a neighbouring O"}}}, "ground_state": {"method": "r²SCAN", "program": "dft", "energy_above_hull_meV_per_atom": 0, "magnetic_order": "antiferromagnetic"}, "notes_on_the_results": {"notes": ["No hyperfine field is given, since in our tests at Eu and Gd its contact part was 3 to 8 times the whole measured field.", "The remaining notes are on the crystal's structure and ground state.", "The ground state's moments on americium are the spins alone, without the orbital moments that spin–orbit coupling brings. The real moments on americium, and their order, may be quite different, or they may vanish.", "The ground state's band edges weren't searched for again with spin–orbit coupling, so its gap with that may be too wide."]}, "run_times": {"this_property": ["r²SCAN single point with electric field gradients (38 atoms, 80 k-points, spin-polarised): 2.9 min on 16 vCPUs (Intel Xeon)."]}}